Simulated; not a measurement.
{"formula": "MnSb2F8", "space_group": "C2/m", "property": "Bader charges", "method": {"name": "r²SCAN+U+rVV10 (U = 1.7 eV on Mn), with Bader's analysis of the density", "program": "our DFT code", "known_error": "In our tests on over 100 crystals, our DFT code's and VASP's mean charges of an element differed by 0.01 e in the median, and by about 0.3 e at most, in perchlorates, where our DFT code's match a calculation with all the electrons."}, "notes": ["A Bader charge is not an oxidation state: in a salt it's usually smaller, and in an alloy it also counts how the atoms share the space.", "Our own script averages the atoms' charges, and gives any maximum of the density on a bond between two like atoms of a non-metal or metalloid to those atoms.", "The values leave out spin–orbit coupling.", "The remaining notes are on the crystal's structure and ground state.", "In our tests on five chlorides and bromides, the gap in r²SCAN with a U was up to 1.5 eV too narrow. We have tested no fluoride, whose gap may be several eV too narrow.", "r²SCAN+U+rVV10 can choose the wrong magnetic order, or give one to a crystal that really has none."], "structure": {"cell": {"a": 9.373, "b": 7.026, "c": 5.111, "beta": 107.07}, "sites": [["Mn", "2a", 0, 0, 0], ["Sb", "4i", 0.3379, 0, 0.6839], ["F", "4i", 0.133, 0, 0.7199], ["F", "4i", 0.3907, 0, 0.0896], ["F", "8j", 0.1479, 0.2032, 0.2343]], "relaxed_in": "r²SCAN+U+rVV10 (U = 1.7 eV on Mn)", "starting_structure": "a calculated one from the Alexandria database"}, "values": {"mean_charges_e": {"Mn": 1.69, "Sb": 2.26, "F": -0.78}, "mean_basin_volumes_Å3": {"Mn": 10.0, "Sb": 17.4, "F": 14.5}}, "ground_state": {"method": "r²SCAN+U+rVV10", "program": "our DFT code", "energy_above_hull_meV_per_atom": 12, "magnetic_order": "antiferromagnetic"}, "run_times": {"this_property": ["Our DFT code, r²SCAN+U+rVV10 single point with Bader charges (22 atoms, 120 k-points, spin-polarised): 43 s on 16 vCPUs (AMD EPYC)."]}}